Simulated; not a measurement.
{"formula": "Li8AuIn2", "space_group": "R-3m", "property": "relaxed structure and formation energy", "method": {"name": "r²SCAN", "program": "dft", "known_error": "On alloys and other crystals with few anions or none in our tests, it missed measured formation enthalpies by 0.05 eV per atom and volumes by 1.5% on average. Its competing phases and elements may have used any of our builds. Put on one zero, their energies agreed within 0.13 meV per atom in nine of ten, but about one magnetic run in fifty ended in another state."}, "notes": ["A learned potential took the relaxation's first steps, and DFT finished it. No distortion of lower symmetry was looked for, except any that an order of spins or orbitals brings, so the crystal may be unstable against one.", "The values with spin–orbit coupling rest on a further run, with no atom moved. All the others leave it out.", "The hull is built from a list of measured and predicted phases of these elements, in the same method. Most of those were relaxed by a learned potential and then loosely by DFT, which in a few left the potential's cell as it was.", "In our tests the cohesive energies of 22 transition metals missed by 0.4 eV per atom on average, and a compound carries its elements' errors in proportion.", "The states at the Fermi level are averaged over about 0.1 eV.", "A label such as Li1 counts that element's sites, in the structure's order.", "The formation energy is relative to bcc Li, fcc Au and tetragonal In.", "Our list of phases has no other structure of this formula, so none was compared."], "values": {"formation_energy_eV_per_atom": -0.338, "energy_above_hull_meV_per_atom": 9, "cohesive_energy_eV_per_atom": 2.23, "band_gap_eV": 0.0, "states_at_fermi_level_per_eV_per_atom": 0.3, "unenhanced_sommerfeld_coefficient_mJ_per_K2_per_mol_of_atoms": 0.71, "density_g_per_cm3": 4.21, "volume_Å3_per_atom": 17.28, "magnetic_order": "none", "formation_energy_with_spin_orbit_eV_per_atom": -0.341, "band_gap_with_spin_orbit_eV": 0.0, "states_at_fermi_level_with_spin_orbit_per_eV_per_atom": 0.3, "dimensions_of_bonding": 3, "is_polar": false, "nearest_neighbours_Å": {"Li–Au": 2.6, "Li–Li": 2.72, "Li–In": 2.87}, "neighbours": {"Li1": "1 Au at 2.60 Å, 7 Li (3 at 2.74, 1 at 2.77 and 3 at 3.23 Å) and 3 In at 2.88 Å", "Li2": "5 Li (3 at 2.72, 1 at 2.77 and 1 at 2.84 Å) and 6 In (3 at 2.93 and 3 at 3.17 Å)", "Li3": "8 Li at 2.74 to 2.94 Å and 3 In at 3.14 Å", "Li4": "3 Au at 2.79 Å, 10 Li at 2.81 to 3.23 Å and 1 In at 2.87 Å", "Au": "8 Li (2 at 2.60 and 6 at 2.79 Å) [cube]", "In": "13 Li at 2.87 to 3.17 Å and 1 In at 2.90 Å"}, "lowest_mixture_of_other_formulas": [{"formula": "Li5In2", "space_group": "R-3m", "share_of_atoms": 0.636, "formation_energy_eV_per_atom": -0.321, "structure_is_by_analogy": true}, {"formula": "Li3Au", "space_group": "Pmmn", "share_of_atoms": 0.364, "formation_energy_eV_per_atom": -0.393, "structure_is_from": "Alexandria"}], "energy_above_that_mixture_meV_per_atom": 9}, "structure": {"cell": {"a": 4.633, "c": 30.689}, "sites": [["Li", "6c", 0, 0, 0.0849], ["Li", "6c", 0, 0, 0.1751], ["Li", "6c", 0, 0, 0.2678], ["Li", "6c", 0, 0, 0.3593], ["Au", "3a", 0, 0, 0], ["In", "6c", 0, 0, 0.4527]], "relaxed_in": "r²SCAN", "before_relaxation": {"source": "a calculated one from the Open Quantum Materials Database", "space_group": "R-3m", "cell": {"a": 4.564, "c": 30.595}, "sites": [["Li", "6c", 0, 0, 0.0856], ["Li", "6c", 0, 0, 0.1758], ["Li", "6c", 0, 0, 0.2688], ["Li", "6c", 0, 0, 0.3596], ["Au", "3a", 0, 0, 0], ["In", "6c", 0, 0, 0.452]]}}, "notes_on_the_results": {"notes": ["The Li₃Au in the mixture lies 4 meV per atom below a measured form, which is in space group Fm-3m (COD 1510223).", "The relaxed crystal is itself among the listed phases, one from OQMD.", "No moments survive from a start with parallel spins."]}, "run_times": {"relaxation_and_ground_state": ["The learned potential PET-MAD, first guess at the structure, which DFT may not use (11 atoms): 13 s on 4 vCPUs (AMD EPYC).", "r²SCAN single point, 4 runs (11 atoms): from 9 s (50 k-points, spin-polarised) to 17 s (578 k-points) on 4 vCPUs (Intel Xeon), summing to 51 s.", "r²SCAN relaxation (11 atoms, 256 k-points, 6 steps): 6 s on 16 vCPUs (Intel Xeon).", "r²SCAN single point with band energies (11 atoms, 338 k-points, bands at 150 k-points): 9 s on 16 vCPUs (Intel Xeon).", "r²SCAN single point with density of states (11 atoms, 100 k-points, 800-point k-mesh for the density of states): 14 s on 4 vCPUs (Intel Xeon).", "r²SCAN+SOC single point with density of states (11 atoms, 100 k-points, 800-point k-mesh for the density of states): 28 s on 16 vCPUs (Intel Xeon).", "Together these used 17 vCPU-minutes."]}}